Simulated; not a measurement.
{"formula": "Cs2TlF5", "space_group": "C2/m", "property": "relaxed structure and formation energy", "method": {"name": "r²SCAN", "program": "our DFT code", "known_error": "On oxides and halides in our tests, it missed measured formation enthalpies by 0.07 eV per atom and volumes by 1% on average. Its competing phases and elements may have used any of our builds. Put on one zero, their energies agreed within 0.13 meV per atom in nine of ten, but about one magnetic run in fifty ended in another state."}, "notes": ["A learned potential took the relaxation's first steps, and DFT finished it. No distortion of lower symmetry was looked for, except any that an order of spins or orbitals brings, so the crystal may be unstable against one.", "The values with spin–orbit coupling rest on a further run, with no atom moved. All the others leave it out. In our tests on six compounds, our DFT code and VASP differed by 0.01 eV per atom on average in the coupling's effect on the formation energy.", "The hull is built from a list of measured and predicted phases of these elements, in the same method. Most of those were relaxed by a learned potential and then loosely by DFT, which in a few left the potential's cell as it was.", "Without spin–orbit coupling, which lowers free atoms of Tl, Pb, Bi and Po, the cohesive energy is too high.", "A label such as Cs1 counts that element's sites, in the structure's order.", "The formation energy is relative to bcc Cs, hcp Tl and F₂ molecules.", "The gap of a halide in r²SCAN is typically 25 to 35% too narrow, by our tests."], "values": {"formation_energy_eV_per_atom": -2.58, "energy_above_hull_meV_per_atom": 0, "cohesive_energy_eV_per_atom": 3.56, "band_gap_eV": 3.85, "gap_is_direct": true, "least_direct_gap_eV": 3.85, "density_g_per_cm3": 5.62, "volume_Å3_per_atom": 20.89, "magnetic_order": "none", "formation_energy_with_spin_orbit_eV_per_atom": -2.564, "band_gap_with_spin_orbit_eV": 3.82, "least_direct_gap_with_spin_orbit_eV": 3.82, "dimensions_of_bonding": 3, "is_polar": false, "nearest_neighbours_Å": {"Tl–F": 2.13, "Cs–F": 3.0}, "neighbours": {"Cs1": "10 F at 3.00 to 3.29 Å", "Cs2": "11 F at 3.03 to 3.63 Å", "Tl": "6 F (1 at 2.13, 3 at 2.15 and 2 at 2.26 Å) [TlF₆ octahedron, angles 84 to 99°]", "F1": "2 Tl at 2.26 Å (180° apart) and 4 Cs (2 at 3.29 and 2 at 3.40 Å)", "F2": "1 Tl at 2.15 Å and 5 Cs at 3.00 to 3.63 Å", "F3 and F4": "1 Tl at 2.13 to 2.15 Å and 4 Cs at 3.02 to 3.27 Å"}, "shortest_distances_of_other_pairs_Å": {"Cs–Tl": 3.91, "Cs–Cs": 3.91}, "lowest_mixture_of_other_formulas": [{"formula": "Cs3TlF6", "space_group": "P2_1/c", "share_of_atoms": 0.625, "formation_energy_eV_per_atom": -2.65, "structure_is_from": "OQMD"}, {"formula": "CsTlF4", "space_group": "Pbcm", "share_of_atoms": 0.375, "formation_energy_eV_per_atom": -2.408, "structure_is_from": "the Materials Project"}], "energy_above_that_mixture_meV_per_atom": -20}, "structure": {"cell": {"a": 14.717, "b": 6.436, "c": 8.101, "beta": 119.4}, "sites": [["Cs", "4i", 0.0274, 0, 0.7618], ["Cs", "4i", 0.3278, 0, 0.7205], ["Tl", "4i", 0.3181, 0, 0.2243], ["F", "4e", 0.25, 0.25, 0], ["F", "4i", 0.1678, 0, 0.2081], ["F", "4i", 0.4422, 0, 0.1605], ["F", "8j", 0.1296, 0.2538, 0.5705]], "relaxed_in": "r²SCAN", "before_relaxation": {"source": "a guess, made by putting other elements into another crystal's structure, and relaxing or resizing it with learned potentials", "space_group": "C2/m", "cell": {"a": 14.622, "b": 6.425, "c": 8.082, "beta": 119.33}, "sites": [["Cs", "4i", 0.0279, 0, 0.7609], ["Cs", "4i", 0.3294, 0, 0.7247], ["Tl", "4i", 0.318, 0, 0.227], ["F", "4e", 0.25, 0.25, 0], ["F", "4i", 0.1652, 0, 0.2045], ["F", "4i", 0.4432, 0, 0.1638], ["F", "8j", 0.1304, 0.2536, 0.5683]]}}, "notes_on_the_results": {"notes": ["Through its 6 F, Tl shares corners with 2 Tl (Tl–F–Tl 180°). That count leaves out Cs.", "An estimate puts this formula's other structure higher. It rests on a stored DFT result in ABINIT's r²SCAN, shifted by a fit to the scale of our DFT code's r²SCAN. Only the shift depends on a structure that a learned potential relaxed. The nearest is in space group P4/mmm, and is estimated to lie about 35 meV per atom higher.", "The relaxed crystal is itself among the listed phases, one built by analogy with a form of K₂FeF₅.", "No moments survive from a start with parallel spins.", "The band gap is direct, at Γ."]}, "run_times": {"relaxation_and_ground_state": ["The learned potential PET-MAD, first guess at the structure, which DFT may not use (16 atoms): 12 s on 4 vCPUs (AMD EPYC).", "Our DFT code, r²SCAN single point, 2 runs (16 atoms): 11 s (24 k-points) and 24 s (36 k-points, spin-polarised) on 4 vCPUs (Intel Xeon).", "Our DFT code, r²SCAN single point (16 atoms, 120 k-points): 4 s on 16 vCPUs (AMD EPYC).", "Our DFT code, r²SCAN relaxation (16 atoms, 36 k-points, 5 steps): 8 s on 16 vCPUs (Intel Xeon).", "Our DFT code, r²SCAN single point with band energies (16 atoms, 36 k-points, bands at 85 k-points): 15 s on 16 vCPUs (Intel Xeon).", "Our DFT code, r²SCAN single point with band energies (16 atoms, 36 k-points, bands at 22 k-points): 19 s on 4 vCPUs (Intel Xeon).", "Our DFT code, r²SCAN+SOC single point with band energies (16 atoms, 24 k-points, bands at 12 k-points): 14 s on 16 vCPUs (Intel Xeon).", "Together these used 15 vCPU-minutes."]}}